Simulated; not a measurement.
{"formula": "LiMnBr3", "space_group": "P2_1/m", "property": "relaxed structure and formation energy", "method": {"name": "r²SCAN+U+rVV10 (U = 1.7 eV on Mn)", "program": "dft", "known_error": "On oxides and halides with a U in our tests, it missed measured formation enthalpies by 0.03 eV per atom and volumes by 2% on average. Its competing phases and elements may have used any of our builds. Put on one zero, their energies agreed within 0.13 meV per atom in nine of ten, but about one magnetic run in fifty ended in another state."}, "notes": ["A learned potential took the relaxation's first steps, and DFT finished it. No distortion of lower symmetry was looked for, except any that an order of spins or orbitals brings, so the crystal may be unstable against one.", "The hull is built from a list of measured and predicted phases of these elements, in the same method. Most of those were relaxed by a learned potential and then loosely by DFT, which in a few left the potential's cell as it was.", "The energies of the metals with a U, and of O₂, F₂ and Cl₂, each have a shift that is fitted to measured formation enthalpies.", "A label such as Br1 counts that element's sites, in the structure's order.", "The formation energy is relative to bcc Li, Mn's fitted energy and solid Br₂.", "Its gap is called direct or indirect in the zone of the magnetic cell, which is twice as large as the crystal's primitive cell and folds its bands.", "In our tests on five chlorides and bromides, the gap in r²SCAN with a U was up to 1.5 eV too narrow.", "r²SCAN+U+rVV10 can choose the wrong magnetic order, or give one to a crystal that really has none."], "caution": "Some of these results are doubtful; see the notes after them.", "values": {"formation_energy_eV_per_atom": -1.412, "energy_above_hull_meV_per_atom": 38, "band_gap_eV": 4.0, "gap_is_direct": false, "least_direct_gap_eV": 4.16, "density_g_per_cm3": 3.99, "volume_Å3_per_atom": 25.11, "magnetic_order": "antiferromagnetic", "kind_of_order_is_decided_in_this_method": true, "net_moment_μB_per_formula_unit": 0.0, "dimensions_of_bonding": 2, "is_polar": false, "nearest_neighbours_Å": {"Li–Br": 2.49, "Mn–Br": 2.56}, "neighbours": {"Li": "6 Br (3 at 2.49 to 2.54 and 3 at 3.09 to 3.11 Å) [LiBr₆ octahedron, uneven bonds, angles 78 to 104°]", "Mn": "6 Br at 2.56 to 2.84 Å [MnBr₆ octahedron, uneven bonds, angles 83 to 97°]", "Br1": "3 Mn (1 at 2.82 and 2 at 2.84 Å) and 3 Li (1 at 3.09 and 2 at 3.11 Å)", "Br2": "1 Li at 2.54 Å and 2 Mn at 2.62 Å", "Br3": "2 Li at 2.49 Å and 1 Mn at 2.56 Å"}, "shortest_distances_of_other_pairs_Å": {"Li–Mn": 3.89, "Li–Li": 3.92, "Mn–Mn": 3.92}, "lowest_mixture_of_other_formulas": [{"formula": "Li2MnBr4", "space_group": "Cmmm", "share_of_atoms": 0.7, "formation_energy_eV_per_atom": -1.532, "structure_is_from": "the Materials Project"}, {"formula": "MnBr2", "space_group": "P-3m1", "share_of_atoms": 0.3, "formation_energy_eV_per_atom": -1.259, "structure_is_from": "the Materials Project"}], "energy_above_that_mixture_meV_per_atom": 38}, "structure": {"cell": {"a": 6.812, "b": 3.917, "c": 9.41, "beta": 90.28}, "sites": [["Li", "2e", -0.0775, 0.25, 0.2826], ["Mn", "2e", 0.5856, 0.25, 0.6895], ["Br", "2e", 0.2647, 0.25, 0.4996], ["Br", "2e", 0.5814, 0.25, 0.1712], ["Br", "2e", 0.9104, 0.25, 0.8271]], "relaxed_in": "r²SCAN+U+rVV10 (U = 1.7 eV on Mn)", "before_relaxation": {"source": "a calculated one from the Alexandria database", "space_group": "P2_1/m", "cell": {"a": 6.768, "b": 4.005, "c": 11.479, "beta": 92.87}, "sites": [["Li", "2e", 0.0245, 0.25, 0.3493], ["Mn", "2e", 0.4226, 0.25, 0.7602], ["Br", "2e", 0.2216, 0.25, 0.5706], ["Br", "2e", 0.7112, 0.25, 0.1321], ["Br", "2e", 0.7849, 0.25, 0.7522]]}}, "notes_on_the_results": {"notes": ["The crystal's relaxation moved far from the starting structure.", "Through its 6 Br, Li shares edges with 4 Li and 5 Mn, and corners with 3 Mn. Through its 6 Br, Mn shares edges with 5 Li and 4 Mn, and corners with 3 Li.", "The strongest bonds, judged by their lengths, form layers, and the shortest contact between those is Br–Br at 3.92 Å.", "Another structure of this formula, one built by analogy with a form of KMnBr₃, in space group Pnma, lies 15 meV per atom above the crystal.", "Occupations of the d shells' natural orbitals, out of 1 for each spin, with U = 1.7 eV on Mn: Mn, majority 1.00 × 5 and minority 0.10, 0.09, 0.03 × 2, 0.02."]}, "run_times": {"relaxation_and_ground_state": ["The learned potential PET-OMat, first guess at the structure, which DFT may not use (10 atoms): 9 s on 4 vCPUs (AMD EPYC).", "r²SCAN+U+rVV10 single point, 7 runs (10 atoms, spin-polarised): from 12 s to 16 s (both of those: 36 k-points, light settings) on 4 vCPUs (Intel Xeon), summing to 99 s.", "r²SCAN+U+rVV10 single point, 14 runs (spin-polarised, light settings): from 7 s (20 atoms, 18 k-points) to 23 s (20 atoms, 48 k-points) on 16 vCPUs (Intel Xeon), summing to 2.6 min.", "r²SCAN+U+rVV10 relaxation, 4 runs (spin-polarised): from 7 s (10 atoms, 36 k-points, 2 steps) to 35 s (20 atoms, 72 k-points, 5 steps) on 16 vCPUs (Intel Xeon), summing to 79 s.", "r²SCAN+U+rVV10 single point with band energies, 3 runs (20 atoms, 72 k-points, spin-polarised): from 35 s (bands at 89 k-points) to 62 s (bands at 51 k-points) on 16 vCPUs (Intel Xeon), summing to 2.2 min.", "Together these used 1.8 vCPU-hours."]}}